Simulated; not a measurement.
{"formula": "Cu2O", "space_group": "Pn-3m", "property": "point defect", "of": {"defect": "Li on Cu's site"}, "method": {"name": "HSE06 supercell at one k-point, with the atoms relaxed from where r²SCAN left them after a search in PBEsol, and corrected for its size, with r²SCAN's changes of energy in a larger supercell of 120 atoms", "program": "VASP 6.6.1, with our DFT code for the band gap and the permittivities, and pydefect 0.10.1 for the correction", "known_error": "This sort of defect wasn't checked systematically, but donors' levels deeper than 0.1 eV were 0.3 eV from measured ones on average, and anion vacancies' 0.5 eV; those tests had no larger supercell and no relaxation in the hybrid."}, "notes": ["Charges from +2 to −2 were calculated, in a supercell of 54 atoms whose images lie 9.5 Å apart. There, at one mean-value k-point, away from Γ, VASP relaxed eleven defect structures with PBEsol, and then, with r²SCAN, the best at each charge that the defect held. A relaxation stops, often at its first step in the second functional, once it is predicted to gain under 4 meV more in the first or 8 meV in the second, and that gain is counted. One that runs out of steps may have up to 50 meV left. The size correction (after Kumagai and Oba) uses a static permittivity of 9.2.", "An electron that might trap itself beside it wasn't sought. Only the nearest neighbours are listed, so longer bonds may be left out.", "The remaining notes are on the crystal's structure and ground state.", "r²SCAN binds monovalent Cu in oxides too weakly against divalent Cu and the metal, by about 0.1 eV for each Cu atom in our test against measurement. So it makes Cu₂O unstable against CuO and Cu, though the real one is stable.", "r²SCAN puts Cu's and Ag's filled d levels too high, so such a compound's gap is typically 0.8 to 1.5 eV too narrow, and can close."], "structure": {"origin_choice": 2, "cell": {"a": 4.246}, "sites": [["Cu", "4b", 0, 0, 0], ["O", "2a", 0.25, 0.25, 0.25]], "relaxed_in": "r²SCAN", "starting_structure": "a measured one from the Crystallography Open Database"}, "values": {"host_band_gap_eV": 2.03, "stable_charges": [0], "transition_levels": []}, "ground_state": {"method": "r²SCAN", "program": "our DFT code", "energy_above_hull_meV_per_atom": 27, "magnetic_order": "none"}, "notes_on_the_results": {"notes": ["VASP then relaxed the perfect cell and one of the defect's structures in HSE06, on the same lattice. The perfect cell's atoms hardly moved. The valence-band top is the perfect cell's highest level, moved by r²SCAN's step from its k-point to the true top, and the gap of 2.0 eV is HSE06's by our DFT code.", "With r²SCAN, VASP also relaxed the states that are stable or nearly so in a larger supercell, of 120 atoms whose images lie 12.7 Å apart, and corrected them likewise. That changed their energies by 0.00 eV at 0. HSE06 wasn't run in that cell, and its energies at those charges are given the same changes.", "The defect is neutral at every Fermi level, with no level found in the gap. No positive state was found to be stable in the gap. No negative state was found to be stable in the gap.", "Counting from the valence-band top, the study from r²SCAN's energies, in the same gap, has no level in the gap.", "At a charge of 0, it has 2 O at 1.78 Å, where Cu had 2 O at 1.84 Å.", "The defect's own relaxation in HSE06 gained 0.03 eV at 0."]}, "run_times": {"this_property": ["Our DFT code, r²SCAN single point (6 atoms, 108 k-points): 4 s on 4 vCPUs (AMD EPYC).", "Our DFT code, HSE06 single point (6 atoms, 256 k-points): 11 s on 16 vCPUs (AMD EPYC).", "Our DFT code, r²SCAN single point with band energies (6 atoms, 256 k-points, bands at 4 k-points): 6 s on 4 vCPUs (AMD EPYC).", "Our DFT code, r²SCAN DFPT Γ-point phonons, permittivity and Born charges with their ground state (6 atoms, 500 k-points, 500-point k-mesh for the density and further k-points of its own for the field's response): 13 s on 16 vCPUs (AMD EPYC).", "pydefect, finite-size charge corrections, 10 runs: 2 s each on 4 vCPUs (Intel Xeon), summing to 20 s.", "Its runs, timed or not, include those on the perfect crystal, and the semilocal search for the defect's structures."]}}